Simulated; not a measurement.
{"film": "amorphous Hf₂Si₂O₅N₂", "guest": "Be", "method": "Plane-wave PAW DFT in our DFT code, at Γ, in fixed periodic cells with one added atom of the guest. Many starts were proposed by a learned potential, and r²SCAN found every structure here, with a cutoff of 330 eV, coarse grids and a held total spin. Energies are single points at those structures, with a free spin and the program's search for lower electronic states, in r²SCAN, r²SCAN+rVV10 and PBEsol at 570 eV, and in HSE06 and DD-PBE0 at 510 eV. (The cutoffs are smooth, and the program's warnings quote their upper ends, 10% higher.) Another method may prefer another site, spin or path than r²SCAN's. DD-PBE0 is PBE0 with 1/ε∞ of exact exchange, here 0.27. A full shell with a wide gap was tested for a magnetic state only in r²SCAN. There is no spin–orbit coupling, and no thermal or zero-point term. A cell's highest filled and lowest empty Kohn–Sham levels are given where they lie at the guest, shifted for its images, which can put them outside the gap.", "cells": "The film is modelled by 6 periodic cells, with no surface, which were chosen from 12 for a low energy, a wide gap and few dangling bonds. First the learned potential PET-MAD-S 1.6 quenched them from the melt at a median rate of about 70 K/ps, with springs to keep hot anions from pairing. r²SCAN, in an earlier build of our DFT code, then aged each by keeping whichever of over 100 local disturbances lowered it, and r²SCAN+rVV10 relaxed it to zero stress. This record uses 2 of them.", "check_against_measurements": "We found no measured energy of solution or charge level to check these against. Ten ions' bonds in silica, two silicate glasses and As₂Se₃ were a mean of 3.7% from those in X-ray absorption, and mostly too long, which missed our mark of 3%. The measured ions have compensating charges nearby, which these lack, and six are in a glass of another composition.", "known_errors": "Cells scatter by a median 0.14 eV, and in 10 trials another seed's first search moved the stablest energy by a mean of 0.15 eV (each about 6% of a typical one), and at worst by 0.65 eV. In cells four times as large, 9 energies at charge +1 moved by a mean of 0.02 eV (about 1%), 16 at +2 by 0.10 eV (2%), and 10 at higher charges by 0.25 eV (5%), and at worst by 0.53 eV. About a tenth of charged sites have a potential that is centred away from the guest, and can be further off. VASP's r²SCAN, at the same structures, differed from 21 energies of solution by a mean of 0.04 eV (1.5%). A search twice as hard found a site over 0.1 eV lower for 16 of 81 charges, and ended that much higher for 3. Real films have rarer and deeper sites, and other defects, than a few small cells do, and their density may differ.", "film_alone": {"atoms_in_a_cell": {"Hf": 20, "N": 20, "O": 50, "Si": 20}, "density_g_per_cm3": 6.31, "r²SCAN_permittivity_at_Γ_as_a_median_of_three_cells": {"static": 11.9, "optical": 3.76}, "gap_at_Γ_eV": {"r²SCAN": 3.48, "r²SCAN+rVV10": 3.44, "PBEsol": 3.03, "HSE06": 4.38, "DD-PBE0": 5.3}}, "definitions": "An energy of solution is that of moving one atom from its own crystal (hcp Be, relaxed in each semilocal method on a dense mesh), or from the vacuum, to the lowest site found in a cell. Any electrons go to or from the middle of that method's gap. A real contact sets another Fermi level, and each eV higher adds the charge × 1 eV, so a negative energy needn't mean that the metal dissolves. A charge is the whole cell's, and needn't be the guest's oxidation state. Its images are corrected by Kumagai and Oba's scheme. Charges from 0 to +2 were tried. A learned potential relaxed over 100 starts in a cell, in its voids and its bonds, and at each charge r²SCAN relaxed the lowest few and some others. In cell 1 r²SCAN also started from low sites found there for Co. The guest replaces no atom, so a slow reaction with the film could end lower. A charge has values only if r²SCAN leaves no loose electron, hole or spin in the film in at least half of the cells, though the film's own bonds may take up or give a pair of electrons. A level under 0 or over the gap lies in a band. Two of the film's atoms count as bonded up to 0.33 Å over their covalent radii's sum, unless both are Si, Ge, B or P and they share two or more N, O or C neighbours. A bond is listed as broken or made only if their distance also changes by over 0.5 Å, and a metal's contacts with metals, Si or Ge aren't listed.", "stablest_charge_at_mid-gap": {"r²SCAN": "+2", "r²SCAN+rVV10": "+2", "PBEsol": "+2", "HSE06": "+2", "DD-PBE0": "+2"}, "its_mean_energy_of_solution_eV": {"from_its_crystal": {"r²SCAN": -2.23, "r²SCAN+rVV10": -2.34, "PBEsol": -2.15}, "from_the_free_atom": {"r²SCAN": -6.02, "r²SCAN+rVV10": -6.23, "PBEsol": -6.13, "HSE06": -6.17, "DD-PBE0": -6.24}}, "mean_charge_levels_over_the_valence_edge_eV": {"r²SCAN": {"+2/0": 2.53}, "r²SCAN+rVV10": {"+2/0": 2.53}, "PBEsol": {"+2/0": 2.26}, "HSE06": {"+2/0": 3.09}, "DD-PBE0": {"+2/0": 3.57}}, "methods_agree_on": {"the_stablest_charge": true, "the_sign_from_its_crystal": true, "the_sign_from_the_free_atom": true}, "by_charge": {"0": {"mean_from_its_crystal_eV": {"r²SCAN": -0.65, "r²SCAN+rVV10": -0.71, "PBEsol": -0.65}, "mean_from_the_free_atom_eV": {"r²SCAN": -4.45, "r²SCAN+rVV10": -4.6, "PBEsol": -4.63, "HSE06": -4.38, "DD-PBE0": -4.39}, "r²SCAN_lowest_sites": {"cell 1": {"from_its_crystal_eV": 0.0, "film's_bonds_changed": {"broken": {"Hf–O": 4, "Si–N": 1, "Si–O": 2}, "made": {"Hf–O": 4, "Si–O": 2}}, "neighbours_Å": "O 1.57, N 1.69, O 1.74, N 1.83", "guest's_Bader_charge_e": 1.74, "cell's_moment_μB": 0, "atoms_within_3.6_Å_of_the_guest_xyz": "O -1.50 -0.18 0.43; N 0.67 1.53 0.25; O 1.04 -1.09 0.88; N 0.24 -0.60 -1.71; Si 1.86 1.62 -0.90; Hf 1.68 -1.83 -0.92; Si -1.08 0.27 -2.42; Si 0.91 1.88 1.89; Si -2.31 -1.60 0.64; Si 1.33 -1.01 2.49; O 2.81 0.23 -1.07; N 1.36 0.60 2.88; O -2.57 -0.42 -2.07; O -1.87 -2.76 -0.41; O -2.09 2.48 -0.94; Hf -3.30 0.90 -0.45; N 1.44 1.94 -2.51; O -1.57 0.34 3.13; O -0.55 2.55 2.38"}, "cell 2": {"from_its_crystal_eV": -1.3, "film's_bonds_changed": {"broken": {"Hf–O": 2}, "made": {"Hf–O": 2}}, "neighbours_Å": "O 1.58, O 1.60, O 1.61, O 1.75", "guest's_Bader_charge_e": 1.76, "cell's_moment_μB": 0.0, "atoms_within_3.6_Å_of_the_guest_xyz": "O -1.50 -0.52 0.02; O 0.10 0.99 1.25; O 0.41 0.77 -1.35; O 1.23 -1.25 0.02; Hf 2.01 -0.66 -1.84; Hf -2.35 1.47 0.68; O -1.09 2.67 -0.29; Si 1.29 -2.22 1.34; Hf 1.61 2.43 -0.75; Hf -0.17 0.44 3.07; N 0.61 -1.45 2.70; Hf -2.18 -2.27 -0.51; O -2.77 1.06 -1.60; O -2.25 0.21 2.52; Hf -1.19 2.19 -2.39; N 3.04 1.06 -1.44"}}}, "+2": {"mean_from_its_crystal_eV": {"r²SCAN": -2.23, "r²SCAN+rVV10": -2.34, "PBEsol": -2.15}, "mean_from_the_free_atom_eV": {"r²SCAN": -6.02, "r²SCAN+rVV10": -6.23, "PBEsol": -6.13, "HSE06": -6.17, "DD-PBE0": -6.24}, "r²SCAN_lowest_sites": {"cell 1": {"from_its_crystal_eV": -1.5, "charge_correction_in_that_eV": 0.5, "film's_bonds_changed": {"broken": {"Hf–N": 1, "Si–O": 1}, "made": {"Hf–O": 2, "Si–O": 1}}, "neighbours_Å": "O 1.55, N 1.65, N 1.78, O 1.83, Si 2.22", "guest's_Bader_charge_e": 1.74, "cell's_moment_μB": 0, "atoms_within_3.6_Å_of_the_guest_xyz": "O -1.46 0.31 0.40; N 1.46 0.06 0.76; N -0.27 -1.44 -1.01; O 0.35 1.15 -1.38; Si 0.21 -0.31 -2.19; Si 1.28 0.64 2.33; Hf -2.21 -1.60 0.76; O -0.26 0.57 2.95; O 1.93 -0.48 -2.32; O -0.85 -1.89 2.27; O -0.65 2.97 1.02; Hf 2.71 -1.57 0.82; Hf -2.25 1.72 1.61; Hf 0.23 3.23 -0.77; Si -0.52 -3.14 -1.15; Hf 3.04 1.16 -1.07; Si -1.36 -0.70 3.22"}, "cell 2": {"from_its_crystal_eV": -2.96, "charge_correction_in_that_eV": 0.48, "film's_bonds_changed": {"broken": {"Hf–O": 2}, "made": {"Hf–O": 2}}, "neighbours_Å": "O 1.59, O 1.60, O 1.61, O 1.77", "guest's_Bader_charge_e": 1.76, "cell's_moment_μB": 0, "atoms_within_3.6_Å_of_the_guest_xyz": "O -1.50 -0.52 0.01; O 0.12 0.99 1.25; O 0.42 0.79 -1.34; O 1.20 -1.30 0.00; Hf 2.00 -0.66 -1.85; Hf -2.41 1.42 0.65; O -1.12 2.65 -0.29; Si 1.28 -2.27 1.33; Hf 1.67 2.44 -0.72; Hf -0.16 0.43 3.06; N 0.56 -1.51 2.69; Hf -2.15 -2.28 -0.55; O -2.25 0.24 2.49; O -2.76 1.08 -1.63; Hf -1.13 2.15 -2.42; N 3.04 1.07 -1.46"}}}}, "charges_with_no_value": {"+1": "In r²SCAN an electron lies in the film, away from the guest, in most or all of the cells."}, "doubts": ["Some of these results are doubtful; see the notes after them."], "notes_on_the_results": {"doubts": ["At charge 0 in cell 2, in r²SCAN, r²SCAN+rVV10, PBEsol, HSE06 and DD-PBE0, an electron lies in the film, away from the guest."]}, "run_times": ["the guest's starting places, by geometry alone, 2 runs: 11 to 14 s each on 4 vCPUs (AMD EPYC 9755).", "relaxations with a learned potential, and not DFT, 12 runs (111 atoms): 5 to 27 s each on one shared H100.", "relaxations at each charge, in r²SCAN at the searches' cutoff, in our DFT code, 2 runs (111 atoms): 50 to 51 s each on one H100.", "relaxations at each charge, in r²SCAN at the searches' cutoff, in our DFT code, 2 runs (111 atoms): 177 to 227 s each on 4 vCPUs (AMD EPYC 9755).", "single points in r²SCAN, then r²SCAN+rVV10, then PBEsol, with the search for lower states, in our DFT code, 6 runs (110 to 111 atoms): 100 to 1,868 s each on 8 vCPUs (AMD EPYC, AMD EPYC 9755).", "single points in HSE06, then DD-PBE0, with the search for lower states, in our DFT code, 2 runs (110 atoms): 17 to 23 s each on one H200.", "relaxations of the film with the guest taken out, in r²SCAN at the searches' cutoff, in our DFT code, 2 runs (110 atoms): 361 to 503 s each on 4 vCPUs (AMD EPYC 9755).", "single points in r²SCAN, with the search for lower states, in our DFT code, 2 runs (110 atoms): 193 to 281 s each on 8 vCPUs (AMD EPYC 9755).", "single points in HSE06, then DD-PBE0, with the search for lower states, in our DFT code, 4 runs (111 atoms): 17 to 46 s each on one H100.", "the free atom in r²SCAN, in our DFT code (1 atoms): 161 s on 8 vCPUs (AMD EPYC).", "the free atom in r²SCAN+rVV10, in our DFT code (1 atoms): 165 s on 8 vCPUs (AMD EPYC).", "the free atom in PBEsol, in our DFT code (1 atoms): 28 s on 8 vCPUs (AMD EPYC).", "the free atom in HSE06, in our DFT code (1 atoms): 61 s on 8 vCPUs (AMD EPYC).", "the free atom in DD-PBE0, in our DFT code (1 atoms): 50 s on 8 vCPUs (AMD EPYC 9755).", "the guest's own crystal, relaxed in r²SCAN, in our DFT code (2 atoms): 19 s on 8 vCPUs (AMD EPYC).", "the guest's own crystal, relaxed in r²SCAN+rVV10, in our DFT code (2 atoms): 23 s on 8 vCPUs (AMD EPYC).", "the guest's own crystal, relaxed in PBEsol, in our DFT code (2 atoms): 16 s on 8 vCPUs (AMD EPYC)."]}